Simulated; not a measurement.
{"formula": "Ga4V2O9", "space_group": "P-3c1", "property": "lattice thermal conductivity", "of": {"temperature_K": 600}, "method": {"name": "the phonons' Boltzmann equation with three-phonon, four-phonon and isotope scattering but none by spins, and wave-like tunnelling between branches, on forces from r²SCAN+U", "program": "The DFT code, phono3py 4.13 and FourPhonon 1.3, with our own scripts for the force constants", "known_error": "In our test of r²SCAN near 300 K on 7 crystals with such strongly damped phonons, it was typically a factor of 1.4 from the measured value, and mostly too low. None of those was a metal or a magnet, or held hydrogen."}, "notes": ["The crystal is taken as perfectly ordered, and any mixing of its elements on one kind of site, as in a solid solution, would usually lower the conductivity, and greatly if their masses differ widely.", "The conductivity is a mean over directions, for the perfect lattice as it is at 0 K, whether or not that survives to this temperature.", "The force constants were fitted to the forces in 24 randomly displaced supercells, with Born charges found by perturbation theory with PBEsol+U, on the crystal as relaxed in that, with a U of 2.4 eV on V.", "The strongest bonds set the cubic forces' share, which says little of a loosely held atom.", "The carriers' medians are weighted by the heat that each mode carries, and that of the free path needn't be the product of the other two. These medians follow whichever modes still carry the heat, so more scattering can raise them.", "Branches are counted from the lowest at each wavevector.", "The phonons' mesh has 147 wavevectors, and a listed mode's share of the heat is that of all its equivalent wavevectors together. The modes nearest Γ also stand for the longer waves that the mesh misses, so their shares, and those of the lowest frequencies, depend on the mesh.", "Tunnelling between branches is in the conductivity, and is left out of the shares of the heat and of the medians.", "The grains' walls are taken to scatter every phonon. The values by axis within one grain have the bulk crystal's tunnelling.", "An element's sites are numbered in the order in which the structure lists them.", "The heat capacity and the diffusivity too are the vibrations' alone.", "Wavevectors q are in the reciprocal axes of the conventional cell.", "The remaining notes are on the crystal's structure and ground state.", "In our tests on oxides, the gap in r²SCAN with a U missed measured ones by 0.5 eV on average, and was about as often too wide as too narrow.", "r²SCAN+U can choose the wrong magnetic order, or give one to a crystal that really has none."], "caution": "Some of these results are doubtful; see the notes after them.", "values": {"conductivity_W_per_m_K": 3.4, "conductivity_by_axis_W_per_m_K": {"a": 2.9, "b": 2.9, "c": 4.2}, "isotopically_pure_conductivity_W_per_m_K": 3.4, "conductivity_in_100_nm_grains_W_per_m_K": 3.0, "conductivity_by_axis_within_one_100_nm_grain_W_per_m_K": {"a": 2.8, "b": 2.8, "c": 3.4}, "frequency_below_which_heat_is_carried_in_100_nm_grains_cm-1": {"50%": 98, "90%": 259}, "percent_of_heat_by_the_lowest_three_branches_in_100_nm_grains": 42, "lattice_thermal_diffusivity_mm2_per_s": 0.86, "isochoric_heat_capacity_MJ_per_m3_K": 3.88, "heat_carriers": {"median_free_path_nm": 8.8, "median_speed_km_per_s": 3.8, "median_lifetime_ps": 2.0, "percent_of_heat_capacity_that_carries_half_the_heat": 0.55}, "frequency_below_which_heat_is_carried_cm-1": {"50%": 82, "90%": 227}, "percent_of_heat_by_frequency_cm-1": {"0 to 50": 11, "50 to 100": 49, "100 to 150": 22, "150 to 200": 6, "200 to 250": 4, "250 to 300": 2, "300 to 350": 1, "350 to 400": 1, "over 400": 4}, "percent_of_heat_by_branch": {"1": 12, "2": 18, "3": 11, "4": 8, "5": 24, "6": 2, "7 to 90": 26}, "modes_that_carry_the_most_heat": [{"branch": 5, "at": "q = (0, 0, 1/3)", "equivalent_wavevectors": 2, "frequency_cm-1": 63, "speed_km_per_s": 7.5, "lifetime_ps": 18, "percent_of_heat": 14.6}, {"branch": 3, "at": "q = (1/7, 0, 0)", "equivalent_wavevectors": 6, "frequency_cm-1": 82, "speed_km_per_s": 7.0, "lifetime_ps": 2.0, "percent_of_heat": 5.2}, {"branch": 5, "at": "q = (1/7, 0, 1/3)", "equivalent_wavevectors": 6, "frequency_cm-1": 104, "speed_km_per_s": 7.2, "lifetime_ps": 2.0, "percent_of_heat": 4.5}, {"branch": 2, "at": "q = (1/7, 0, 0)", "equivalent_wavevectors": 6, "frequency_cm-1": 43, "speed_km_per_s": 3.7, "lifetime_ps": 5.2, "percent_of_heat": 3.9}, {"branch": 2, "at": "q = (1/7, 0, 1/3)", "equivalent_wavevectors": 6, "frequency_cm-1": 54, "speed_km_per_s": 3.9, "lifetime_ps": 5.2, "percent_of_heat": 3.4}, {"branch": 2, "at": "q = (0, 1/7, 1/3)", "equivalent_wavevectors": 6, "frequency_cm-1": 56, "speed_km_per_s": 3.8, "lifetime_ps": 5.1, "percent_of_heat": 3.3}, {"branch": 5, "at": "q = (0, 1/7, 1/3)", "equivalent_wavevectors": 6, "frequency_cm-1": 98, "speed_km_per_s": 6.6, "lifetime_ps": 1.6, "percent_of_heat": 3.1}, {"branch": 1, "at": "q = (0, 1/7, 1/3)", "equivalent_wavevectors": 6, "frequency_cm-1": 55, "speed_km_per_s": 4.2, "lifetime_ps": 3.1, "percent_of_heat": 2.3}], "heat_capacity_weighted_anharmonic_linewidth_percent_of_frequency": 6.5, "cubic_forces_at_classical_thermal_displacements_percent_of_harmonic": 21, "four_phonon_percent_of_heat_carrying_phonons_scattering": 9, "tunnelling_percent_of_conductivity": 37}, "structure": {"cell": {"a": 5.019, "c": 13.554}, "sites": [["Ga", "4d", "1/3", "2/3", 0.0218], ["Ga", "4d", "1/3", "2/3", 0.3132], ["V", "4c", 0, 0, 0.146], ["O", "6f", 0.3072, 0, 0.25], ["O", "12g", 0.0292, 0.3674, 0.9174]], "relaxed_in": "r²SCAN+U (U = 1 eV on V)", "starting_structure": "a calculated one from the Alexandria database"}, "ground_state": {"method": "r²SCAN+U", "program": "dft", "energy_above_hull_meV_per_atom": 41, "magnetic_order": "antiferromagnetic"}, "notes_on_the_results": {"notes": ["The forces are those of the antiferromagnetic state that was calculated, at 0 K. Its spins or orbitals then have less symmetry than the crystal, so the fit averages the force constants over their domains, and misses the harmonic forces by 2.4%. Heat that the spins carry is left out, and so is their scattering of phonons. That scattering would lower the lattice's part, above all where the spins are disordered. In our test at 300 K, MnF₂, MnO and MnTe, and NiO and Fe₂O₃ with a U, came out at 0.7 to 1.4 times their measured conductivities, but Cr₂O₃ at 3.4 times.", "The conductivity would be 7% higher without four-phonon scattering, and unchanged in the relaxation-time approximation.", "Our own correction for the longest sound waves, which phono3py's mesh samples poorly, gives 11% of the conductivity.", "Tunnelling isn't calculated again for the mean values without four-phonon scattering, with one isotope of each element and in grains, but is held at 1.2 W/(m K).", "By the fitted force constants, the lowest optical mode at Γ is 89 cm⁻¹, moving the atoms mostly perpendicular to c, with 57% of its kinetic energy on Ga (55% on Ga2), 22% on V and 21% on O (15% on O1); and the lowest mode of the waves that double the cell, at A, is 47 cm⁻¹, moving the atoms mostly perpendicular to c, with 54% of its kinetic energy on Ga (28% on Ga2 and 26% on Ga1), 27% on O (18% on O2) and 19% on V.", "At 600 K its phonons are strongly damped. Heat then also shifts their frequencies, which is left out, and can change the value by a third or more.", "A separate calculation of its harmonic spectrum, by frozen waves, found no imaginary mode at its own wavevectors."]}, "run_times": {"this_property": ["Drawing of randomly displaced supercells: 5 s on 4 vCPUs (AMD EPYC).", "r²SCAN+U single point, 26 runs (spin-polarised): from 4.0 min (180 atoms, 4 k-points) to 22 min (300 atoms, 2 k-points) on 16 vCPUs (AMD EPYC), summing to 3.9 h.", "r²SCAN+U single point, 2 runs (300 atoms, 2×2×2 k-mesh, spin-polarised): 12 to 49 min each on 32 vCPUs (AMD EPYC).", "PBEsol+U single point, 3 runs (60 atoms, spin-polarised): from 21 s (16 k-points) to 75 s (60 k-points) on 16 vCPUs (AMD EPYC), summing to 2.0 min.", "PBEsol+U search for the lowest filling of the orbitals (60 atoms, 6 k-points, spin-polarised, light settings): 1.8 min on 16 vCPUs (AMD EPYC).", "PBEsol+U relaxation (60 atoms, 36 k-points, spin-polarised, 12 steps): 2.5 min on 16 vCPUs (AMD EPYC).", "PBEsol+U single point with band energies, 2 runs (60 atoms, 60 k-points, spin-polarised): 52 s (bands at 10 k-points) and 2.1 min (bands at 56 k-points) on 16 vCPUs (AMD EPYC).", "PBEsol+U DFPT permittivity and Born charges with their ground state (60 atoms, 36 k-points, 144-point k-mesh for the field's response in a reduced basis, spin-polarised): 14 min on 32 vCPUs (AMD EPYC).", "phono3py and FourPhonon, phonon Boltzmann transport with three-phonon scattering and randomly sampled four-phonon processes, after a fit of force constants to given forces (30 atoms, 147 three-phonon q-points): 3.6 min on 16 vCPUs (AMD EPYC).", "Together these used 106 vCPU-hours."]}}